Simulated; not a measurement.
{"formula": "C9H16BF4FeN5O3", "space_group": "Cc", "property": "orbital make-up of the electronic states", "method": {"name": "r²SCAN+rVV10, with Löwdin's projections of the states", "program": "our DFT code", "known_error": "In our tests on 61 crystals, our DFT code and VASP agreed within 0.05 eV on a centre and 1 point on a share nine times in ten, but another choice of orbitals often changes a share by 10 to 60% of itself, and typically moves a centre by 0.1 eV, or by 0.3 for an early metal's d and 0.7 for a metal's p."}, "notes": ["Our DFT code projects the states on free atoms' orbitals, made orthogonal by Löwdin's method, and our own script averages over energy, so counts and shares are approximate.", "A shell's centre is the mean energy of the middle 80% of its filled states, over all its element's atoms, and its marks are the means around their 10% and 90% points. Its count includes its share of the bonds, so a formally empty shell has one too.", "What a shell has below the lowest energy that is counted, as in the 2s bands of N, O and F, is left out, so its count can be short.", "Energies are from the valence-band top, and states are counted down to −12 eV. A shell may have gaps between its marks, so its centre is a mean and needn't be a level. Weight in a distant band can pull a mark far out, and the centre too.", "The shares of the highest filled and the lowest empty state are means over any states that are degenerate with them. Those within 0.3 eV can differ, since a flatter band nearby can outweigh that state.", "The rest of the states lies in shells that aren't named, such as most elements' outer s, or in no orbital, as between the atoms. Most metals' empty p shells aren't projected on, so their neighbours' counts and shares take in part of that weight."], "caution": "The crystal's structure or ground state is in some doubt; see the notes after the results.", "structure": {"cell": {"a": 8.998, "b": 14.764, "c": 11.233, "beta": 96.04}, "sites": [["Fe", "4a", 0.0009, 0.1986, -0.0003], ["B", "4a", 0.0741, 0.3087, 0.6343], ["C", "4a", 0.0573, 0.4676, 0.3651], ["C", "4a", 0.1347, 0.0059, 0.7356], ["C", "4a", 0.1718, 0.0065, 0.1076], ["C", "4a", 0.2045, 0.4216, 0.3468], ["C", "4a", 0.2331, 0.4147, 0.2159], ["C", "4a", 0.2888, 0.061, 0.5757], ["C", "4a", 0.3413, 0.4378, 0.9192], ["C", "4a", 0.4491, 0.4309, 0.4793], ["C", "4a", 0.4696, 0.4177, 0.9881], ["O", "4a", 0.2825, 0.2175, 0.9178], ["O", "4a", 0.3068, 0.1977, 0.3435], ["O", "4a", 0.4866, 0.2628, 0.7427], ["N", "4a", 0.0347, 0.001, 0.5241], ["N", "4a", 0.1695, 0.2053, 0.953], ["N", "4a", 0.3297, 0.4692, 0.4154], ["N", "4a", 0.3802, 0.2442, 0.4067], ["N", "4a", 0.4899, 0.2833, 0.6444], ["H", "4a", 0.0193, 0.1468, 0.5134], ["H", "4a", 0.0427, 0.4685, 0.8163], ["H", "4a", 0.0498, 0.0423, 0.2578], ["H", "4a", 0.0488, 0.4786, 0.4602], ["H", "4a", 0.0944, 0.0746, 0.7485], ["H", "4a", 0.1389, 0.3813, 0.1644], ["H", "4a", 0.2018, 0.355, 0.3873], ["H", "4a", 0.2143, 0.0746, 0.0965], ["H", "4a", 0.2355, 0.005, 0.2968], ["H", "4a", 0.245, 0.482, 0.1779], ["H", "4a", 0.2564, 0.1305, 0.5945], ["H", "4a", 0.2608, 0.3949, 0.8692], ["H", "4a", 0.3073, 0.0556, 0.4817], ["H", "4a", 0.3336, 0.3753, 0.2059], ["H", "4a", 0.3937, 0.0455, 0.6294], ["H", "4a", 0.4665, 0.0778, 0.832], ["F", "4a", 0.0521, 0.2336, 0.7073], ["F", "4a", 0.0989, 0.2773, 0.5199], ["F", "4a", 0.1996, 0.3574, 0.6832], ["F", "4a", 0.4479, 0.1355, 0.1267]], "relaxed_in": "r²SCAN+rVV10", "starting_structure": "a measured one from the Crystallography Open Database"}, "values": {"filled_shells": {"Fe 3d": {"electrons_per_atom": 6.3, "centre_eV": -2.07, "lower_mark_eV": -6.6, "upper_mark_eV": -0.6}, "B 2p": {"electrons_per_atom": 0.8, "centre_eV": -6.21, "lower_mark_eV": -6.5, "upper_mark_eV": -5.2}, "C 2p": {"electrons_per_atom": 3.0, "centre_eV": -4.4, "lower_mark_eV": -8.1, "upper_mark_eV": -1.6}, "O 2p": {"electrons_per_atom": 3.8, "centre_eV": -6.7, "lower_mark_eV": -8.4, "upper_mark_eV": -1.1}, "N 2p": {"electrons_per_atom": 3.0, "centre_eV": -6.41, "lower_mark_eV": -9.5, "upper_mark_eV": -1.1}, "H 1s": {"electrons_per_atom": 0.7, "centre_eV": -4.67, "lower_mark_eV": -9.0, "upper_mark_eV": -2.6}, "F 2p": {"electrons_per_atom": 5.6, "centre_eV": -3.98, "lower_mark_eV": -6.8, "upper_mark_eV": -2.4}}, "shares_within_0.3_eV_of_the_valence_band_top_percent": {"C 2p": 67, "N 2p": 13, "Fe 3d": 11, "O 2p": 6, "the rest": 2}, "shares_within_0.3_eV_of_the_conduction_band_bottom_percent": {"N 2p": 57, "O 2p": 41, "the rest": 1}, "shares_of_the_highest_filled_state_percent": {"C 2p": 67, "Fe 3d": 13, "N 2p": 12, "O 2p": 6, "the rest": 2}, "shares_of_the_lowest_empty_state_percent": {"N 2p": 57, "O 2p": 41, "the rest": 1}}, "ground_state": {"method": "r²SCAN+rVV10", "program": "our DFT code", "energy_above_hull_meV_per_atom": 342, "magnetic_order": "none"}, "notes_on_the_results": {"notes": ["The remaining notes are on the crystal's structure and ground state.", "Its volume ends 6% smaller than in the measured structure from which it began. The calculation leaves out thermal and zero-point expansion.", "In our tests on crystals of molecules, so narrow a gap in r²SCAN+rVV10 was typically 40 to 50% narrower than HSE06's."]}, "run_times": {"this_property": ["Our DFT code, r²SCAN+rVV10 single point with density of states (78 atoms, 48 k-points, 320-point k-mesh for the density of states): 11 min on 16 vCPUs (Intel Xeon)."]}}